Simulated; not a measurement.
{"formula": "La3NiSi3", "space_group": "Imm2", "property": "relaxed structure and formation energy", "method": {"name": "r²SCAN", "program": "dft", "known_error": "On alloys and other crystals with few anions or none in our tests, it missed measured formation enthalpies by 0.05 eV per atom and volumes by 1.5% on average. Its competing phases and elements may have used any of our builds. Put on one zero, their energies agreed within 0.13 meV per atom in nine of ten, but about one magnetic run in fifty ended in another state."}, "notes": ["A learned potential took the relaxation's first steps, and DFT finished it. No distortion of lower symmetry was looked for, except any that an order of spins or orbitals brings, so the crystal may be unstable against one.", "The hull is built from a list of measured and predicted phases of these elements, in the same method. Most of those were relaxed by a learned potential and then loosely by DFT, which in a few left the potential's cell as it was.", "In our tests the cohesive energies of 22 transition metals missed by 0.4 eV per atom on average, and a compound carries its elements' errors in proportion.", "The states at the Fermi level are averaged over about 0.1 eV.", "A label such as La1 counts that element's sites, in the structure's order.", "The formation energy is relative to double hcp La, ferromagnetic fcc Ni and diamond Si.", "The relaxed crystal is itself among the listed phases, one from the Materials Project."], "caution": "Some of these results are doubtful; see the notes after them.", "values": {"formation_energy_eV_per_atom": -0.774, "energy_above_hull_meV_per_atom": 27, "cohesive_energy_eV_per_atom": 5.12, "band_gap_eV": 0.0, "states_at_fermi_level_per_eV_per_atom": 0.63, "unenhanced_sommerfeld_coefficient_mJ_per_K2_per_mol_of_atoms": 1.48, "density_g_per_cm3": 5.63, "volume_Å3_per_atom": 23.6, "magnetic_order": "ferromagnetic", "kind_of_order_is_decided_in_this_method": false, "net_moment_μB_per_formula_unit": 0.58, "dimensions_of_bonding": 3, "is_polar": true, "nearest_neighbours_Å": {"Ni–Si": 2.27, "Si–Si": 2.51, "La–Ni": 3.03, "La–Si": 3.13}, "neighbours": {"La1": "2 Ni at 3.03 Å, 5 Si (4 at 3.14 and 1 at 3.36 Å) and 6 La (2 at 3.87 and 4 at 3.90 Å)", "La2": "7 Si (4 at 3.13, 2 at 3.21 and 1 at 3.39 Å) and 6 La (4 at 3.90 and 2 at 3.96 Å)", "La3": "8 Si (4 at 3.19, 2 at 3.24 and 2 at 3.34 Å), 4 Ni at 3.25 Å and 4 La (2 at 3.87 and 2 at 3.96 Å)", "Ni": "3 Si (1 at 2.27 and 2 at 2.35 Å) and 6 La (2 at 3.03 and 4 at 3.25 Å)", "Si1": "2 Ni at 2.35 Å (121° apart) and 7 La (4 at 3.14, 2 at 3.24 and 1 at 3.39 Å)", "Si2": "2 Si at 2.51 Å (109° apart) and 7 La (4 at 3.13, 2 at 3.34 and 1 at 3.36 Å)", "Si3": "1 Ni at 2.27 Å, 2 Si at 2.51 Å and 6 La (4 at 3.19 and 2 at 3.21 Å)"}, "lowest_mixture_of_other_formulas": [{"formula": "La4Si3", "space_group": "I-43d", "share_of_atoms": 0.4, "formation_energy_eV_per_atom": -0.762, "structure_is_by_analogy": true}, {"formula": "La2NiSi3", "space_group": "P6/mmm", "share_of_atoms": 0.343, "formation_energy_eV_per_atom": -0.876, "structure_is_by_analogy": true}, {"formula": "LaNiSi", "space_group": "P2_13", "share_of_atoms": 0.257, "formation_energy_eV_per_atom": -0.76, "structure_is_from": "Alexandria"}], "energy_above_that_mixture_meV_per_atom": 27}, "structure": {"cell": {"a": 4.088, "b": 4.414, "c": 18.307}, "sites": [["La", "2a", 0, 0, 0], ["La", "2a", 0, 0, 0.3647], ["La", "2b", 0, 0.5, 0.6797], ["Ni", "2b", 0, 0.5, 0.1131], ["Si", "2a", 0, 0, 0.5499], ["Si", "2a", 0, 0, 0.8166], ["Si", "2b", 0, 0.5, 0.2373]], "relaxed_in": "r²SCAN", "before_relaxation": {"source": "a calculated one from the Materials Project", "space_group": "Imm2", "cell": {"a": 4.084, "b": 4.388, "c": 18.259}, "sites": [["La", "2a", 0, 0, 0], ["La", "2a", 0, 0, 0.365], ["La", "2b", 0, 0.5, 0.6804], ["Ni", "2b", 0, 0.5, 0.1157], ["Si", "2a", 0, 0, 0.5483], ["Si", "2a", 0, 0, 0.8182], ["Si", "2b", 0, 0.5, 0.2409]]}}, "notes_on_the_results": {"notes": ["Learned potentials relaxed some other structures of this formula and put them higher, and DFT didn't calculate them, so one may still be lower. The nearest is in space group C2/m, and is estimated to lie about 25 meV per atom higher.", "The magnetic order is undecided, since a rougher run with opposed spins, which are slight within the atomic spheres, ended near or below parallel spins and wasn't followed up. DFT often gives a metal weak moments that the real one lacks, so this one's may not be real."]}, "run_times": {"relaxation_and_ground_state": ["r²SCAN single point, 8 runs: from 11 s (7 atoms, 200 k-points, light settings) to 63 s (14 atoms, 96 k-points, spin-polarised, light settings) on 4 vCPUs (AMD EPYC), summing to 3.7 min.", "r²SCAN single point, 4 runs (spin-polarised): from 21 s to 56 s (both of those: 14 atoms, 100 k-points, light settings) on 16 vCPUs (AMD EPYC), summing to 2.2 min.", "r²SCAN relaxation, 2 runs (7 atoms, 243 k-points): 10 s (4 steps) and 22 s (spin-polarised, 5 steps) on 16 vCPUs (AMD EPYC).", "r²SCAN single point with band energies (7 atoms, 512 k-points, bands at 239 k-points, spin-polarised): 35 s on 16 vCPUs (AMD EPYC).", "Together these used 68 vCPU-minutes."]}}